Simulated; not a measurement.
{"material": "GaN with Ca on 25% of the cation sites and Hf on 25% of the cation sites, stress-free", "series": ["GaN with 12 X on cation sites and 12 Hf on cation sites, in a cell of 48 formula units, stress-free: the element X changes", "GaN with 12 Ca on cation sites and 12 X on cation sites, in a cell of 48 formula units, stress-free: the element X changes", "GaN with n Ca on cation sites and n Hf on cation sites, in a cell of 48 formula units, stress-free: the number n changes"], "method": "Plane-wave PAW DFT in our DFT code, with static nuclei, in a neutral periodic cell of 48 formula units, Ga24Ca12Hf12N48. Structures were searched with the learned potential PET-MAD, which also proposed the steps, and relaxed on r²SCAN+rVV10's forces at the k-point (¼, ¼, ¼). Values in r²SCAN, PBEsol and LDA are each relaxed again in that functional, on its own lattice, and HSE06's are single points on the r²SCAN+rVV10 structures. Energies, gaps and charges are taken on four k-points that include Γ, after a search for lower electronic states, which also tries spin in the main method, and in the others if the gap is narrow. A gap is between the last filled and the first empty level there, a defect's included. The smooth cutoff is centred at 570 eV, or 510 eV in HSE06. The cell's size and c/a are free, and it keeps its hexagonal shape. The cations are in one fixed quasi-random arrangement. VASP 6.6.1 repeated the r²SCAN+rVV10 points at (¼, ¼, ¼) and 600 eV. Coordinations are Hoppe's effective ones, with their weighted bond lengths. The dopants' and vacancies' sites aren't searched again in the reversed state, so it can differ in energy. Uniform reversal is a climbing elastic band on which the columns of atoms along c are held in step. The atoms are otherwise free. A barrier is its top over the starting state. That top wasn't tested for a second unstable direction, so a lower way may lie beside it. The polarisation is half the charge that a reversal moves along c, by Berry phases. Those phases, and the images' and the reversed state's energies, are at (¼, ¼, ¼). The steepest slope is the field along c at which the band's own path would run downhill throughout. Nothing is relaxed in a field, so it only estimates the intrinsic coercive field. Real films switch by nuclei and moving walls, at lower fields. The free path holds no atoms, and its barrier depends on the cell's size. It was searched with PET-MAD, on which its way between the saddles rests. The other methods have only the saddle that is highest in the main one.", "known_errors": ["The checks against measurements give mean differences, for r²SCAN+rVV10 unless another method is named. Our marks were set beforehand. A value's is in brackets, and changes between compositions or stresses have to be within 50% of their size, with 80% going the right way.", "The polarisation, against the remanent one of AlScN, AlBN, AlYN, AlGdN, GaScN and ZnMgO films: 7% off on 15 values (mark 10%); the changes are 37% off; 6 of 6 go the right way. This met our marks.", "The steepest slope of a uniform reversal's energy against its polarisation, in stress-free cells, against alloy films' coercive fields: 4.0 times as large on 9 values (mark 50%). This missed our marks. In clamped AlScN it's 6 times. Films switch by nuclei and moving walls.", "That slope's relative changes, against those of coercive fields: the changes are 39% off; 12 of 14 go the right way. This met our marks.", "Barriers have no measured values. Other dopants weren't checked, nor the effects of vacancies.", "VASP's r²SCAN+rVV10 differs by 1% on 6 barriers (of 228 meV per formula unit on average).", "In undoped crystals, on 24 barriers (of 409 meV per formula unit on average), the differences from the RPA are 3% for r²SCAN+rVV10, 4% for r²SCAN, 8% for PBEsol, 4% for LDA and 2% for HSE06.", "The free path is searched twice, the second time harder, and the lower sound one is kept. ", "Our DFT code warns that the Berry phases' mesh is coarse, but 2×2×4 k-points changed 7 polarisations by 0.2% at most.", "Another quasi-random arrangement of the dopants changed 12 uniform barriers by 4% on average, and 19 meV per formula unit at most."], "doubts": ["Some of these results are doubtful; see the notes after them."], "starting_state": {"r²SCAN+rVV10": {"a_A": 3.45, "c_A": 5.283, "c_over_a": 1.531, "mean_u": 0.3942, "least_and_most_buckling_of_a_column_A": [0.24, 0.76], "volume_per_cation_site_A3": 27.23, "by_element": {"Ga": {"coordination": 3.9, "bond_A": 1.97, "bader_charge_e": 1.62}, "Ca": {"coordination": 4.0, "bond_A": 2.317, "bader_charge_e": 1.46}, "Hf": {"coordination": 3.9, "bond_A": 2.046, "bader_charge_e": 2.29}, "N": {"coordination": 3.4, "bond_A": 2.02, "bader_charge_e": -1.75}}}, "gap_eV": {"r²SCAN+rVV10": 1.71, "HSE06": 2.46}}, "uniform_reversal": {"by the layered hexagonal structure": {"motion": "Each buckled layer flattens, and buckles the other way.", "barrier_meV_per_formula_unit": {"r²SCAN+rVV10": 128.3, "r²SCAN": 139.6, "PBEsol": 112.7, "LDA": 107.8, "HSE06": 137.7}, "polarisation_uC_per_cm2": {"r²SCAN+rVV10": 98.8, "r²SCAN": 99.6, "PBEsol": 99.5, "LDA": 100.0}, "steepest_slope_as_a_field_there_and_back_MV_per_cm": {"r²SCAN+rVV10": [12.1, 13.1], "r²SCAN": [13.3, 13.5], "PBEsol": [10.9, 11.3], "LDA": [10.1, 11.5]}, "reversed_state's_energy_meV_per_formula_unit": {"r²SCAN+rVV10": -4.9, "r²SCAN": -3.3, "PBEsol": -4.8, "LDA": -6.5}, "r²SCAN+rVV10": {"anions'_mean_travel_against_the_cations_A": 1.083, "effective_charge_of_an_anion_over_that_travel_e": -3.1, "images": {"charge_switched_uC_per_cm2": [0.0, 5.1, 12.2, 24.1, 42.8, 68.7, 99.4, 129.1, 154.7, 173.2, 184.5, 191.8, 197.6], "energy_meV_per_formula_unit": [0.0, 5.0, 19.6, 43.0, 76.4, 111.3, 128.0, 112.1, 75.9, 38.6, 13.7, -0.5, -4.9], "largest_force_left_eV_per_A": 0.08}}, "top": {"r²SCAN+rVV10": {"a_A": 3.599, "c_A": 4.674, "c_over_a": 1.298, "mean_u": 0.4974, "least_and_most_buckling_of_a_column_A": [-0.01, 0.11], "volume_per_cation_site_A3": 26.22, "by_element": {"Ga": {"coordination": 3.7, "bond_A": 1.996, "bader_charge_e": 1.62}, "Ca": {"coordination": 4.8, "bond_A": 2.326, "bader_charge_e": 1.43}, "Hf": {"coordination": 4.4, "bond_A": 2.105, "bader_charge_e": 2.34}, "N": {"coordination": 3.7, "bond_A": 2.07, "bader_charge_e": -1.75}}}, "gap_eV": {"r²SCAN+rVV10": 1.59, "HSE06": 2.29}}}}, "lowest_free_path_found": {"search": "PET-MAD relaxed 10 paths, towards 1 reversed state. The one that was kept, by its r²SCAN+rVV10 top, began as the route by the layered hexagonal structure, taken as a moving front. It has 17 high summits in PET-MAD, of which r²SCAN+rVV10 refined 1.", "barrier_meV_per_formula_unit": {"r²SCAN+rVV10": 44.1, "r²SCAN": 46.2, "PBEsol": 41.0, "LDA": 40.3, "HSE06": 45.0, "r²SCAN+rVV10 in VASP": 42.3}, "r²SCAN+rVV10": {"barrier_eV_per_cell": 2.12, "barrier_over_the_lowest_uniform_one": 0.34, "columns_at_the_top": {"under a fifth of the way": 6, "on their way": 7, "over four fifths of the way": 11}}, "top": {"r²SCAN+rVV10": {"a_A": 3.512, "c_A": 5.065, "c_over_a": 1.442, "mean_u": 0.5159, "least_and_most_buckling_of_a_column_A": [-0.61, 0.63], "volume_per_cation_site_A3": 27.05, "by_element": {"Ga": {"coordination": 3.8, "bond_A": 1.966, "bader_charge_e": 1.62}, "Ca": {"coordination": 4.3, "bond_A": 2.346, "bader_charge_e": 1.46}, "Hf": {"coordination": 4.0, "bond_A": 2.071, "bader_charge_e": 2.32}, "N": {"coordination": 3.4, "bond_A": 2.024, "bader_charge_e": -1.75}}}, "gap_eV": {"r²SCAN+rVV10": 1.65, "HSE06": 2.35}}}, "changes": {"from": "GaN, stress-free", "the barrier to uniform reversal by the layered hexagonal structure, in meV per formula unit": {"r²SCAN+rVV10": -361.9, "r²SCAN": -355.8, "PBEsol": -355.4, "LDA": -379.2, "HSE06": -352.0, "methods_agree_on_the_sign": "yes"}, "the barrier on the lowest free path found, in meV per formula unit": {"r²SCAN+rVV10": -82.1, "r²SCAN": -73.8, "PBEsol": -77.5, "LDA": -86.3, "HSE06": -71.4, "methods_agree_on_the_sign": "yes"}, "the polarisation that reverses by the layered hexagonal structure, in μC/cm²": {"r²SCAN+rVV10": -35.4, "r²SCAN": -33.9, "PBEsol": -34.2, "LDA": -36.6, "methods_agree_on_the_sign": "yes"}}, "r²SCAN+rVV10_structure_at_the_top_by_the_layered_hexagonal_structure": {"cell_A": [[10.798, 0.0, 0.0], [0.0, 12.469, 0.0], [0.0, 0.0, 9.348]], "fractional_positions": {"Ga": "0.9942 0.0069 0.9877; 0.1579 0.2436 0.9760; 0.9852 0.9991 0.4554; 0.1631 0.2489 0.4647; 0.9910 0.1750 0.7077; 0.1457 0.4101 0.7146; 0.9925 0.6654 0.2225; 0.9913 0.5004 0.4667; 0.9891 0.6580 0.7202; 0.3508 0.1770 0.2401; 0.5042 0.4172 0.2298; 0.5118 0.2567 0.4959; 0.5107 0.9189 0.2220; 0.5087 0.9499 0.7259; 0.8386 0.2481 0.9702; 0.6762 0.9960 0.4785; 0.8329 0.2441 0.4783; 0.6789 0.1736 0.7288; 0.8401 0.4119 0.7116; 0.6735 0.4906 0.9630; 0.8291 0.9101 0.2171; 0.6728 0.4978 0.4876; 0.8320 0.7494 0.4751; 0.6931 0.6544 0.7318", "Ca": "0.9957 0.1659 0.2298; 0.1601 0.4063 0.2215; 0.1682 0.9293 0.2272; 0.1593 0.9334 0.7217; 0.3385 0.0104 0.9723; 0.3473 0.0075 0.4751; 0.3290 0.1881 0.7131; 0.5109 0.4312 0.7237; 0.3240 0.4812 0.9755; 0.3180 0.6545 0.7283; 0.6702 0.0031 0.9764; 0.8392 0.7508 0.9701", "Hf": "0.9884 0.4919 0.9697; 0.1565 0.7548 0.9685; 0.1477 0.7472 0.4788; 0.5096 0.2585 0.9651; 0.5074 0.7379 0.9469; 0.3355 0.6666 0.2241; 0.3253 0.4879 0.4788; 0.5139 0.7429 0.5056; 0.6628 0.1665 0.2344; 0.8198 0.4175 0.2366; 0.6694 0.6645 0.2238; 0.8384 0.9271 0.7239", "N": "0.9720 0.9902 0.2297; 0.1866 0.2289 0.2472; 0.9869 0.1641 0.4778; 0.1466 0.4249 0.4646; 0.9795 0.0236 0.7092; 0.1356 0.2606 0.6923; 0.9972 0.1682 0.9606; 0.1347 0.3965 0.9674; 0.9750 0.5108 0.2104; 0.1588 0.7317 0.2271; 0.9827 0.6584 0.4657; 0.1391 0.9060 0.4691; 0.9913 0.4988 0.7252; 0.1377 0.7419 0.7194; 0.0114 0.6549 0.9763; 0.1428 0.9163 0.9741; 0.3758 0.0134 0.2233; 0.5079 0.2604 0.2207; 0.3499 0.1981 0.4683; 0.5124 0.4180 0.4695; 0.3511 0.0068 0.7215; 0.5307 0.2515 0.7388; 0.3291 0.2046 0.9814; 0.5212 0.4201 0.9814; 0.3502 0.5039 0.2320; 0.5062 0.7575 0.2250; 0.3322 0.6657 0.4667; 0.5339 0.9024 0.5118; 0.3060 0.4776 0.6994; 0.5235 0.7028 0.7227; 0.3304 0.6783 0.9871; 0.5114 0.8943 0.9350; 0.6703 0.9879 0.2386; 0.8160 0.2571 0.2349; 0.6679 0.1662 0.4678; 0.8343 0.4157 0.4686; 0.6773 0.0191 0.7152; 0.8316 0.2573 0.7146; 0.6807 0.1818 0.9928; 0.8244 0.4065 0.9806; 0.6578 0.4987 0.2364; 0.8351 0.7503 0.2313; 0.6755 0.6596 0.4600; 0.8305 0.9085 0.4836; 0.7015 0.5045 0.7164; 0.8367 0.7422 0.7123; 0.6665 0.6449 0.9904; 0.8499 0.9251 0.9555"}}, "notes_on_the_results": {"doubts": ["The single point of the top of the route by the layered hexagonal structure gave no value in VASP."]}, "run_times": ["one route's r²SCAN+rVV10 relaxations and elastic bands in our DFT code, with starts and steps from PET-MAD (96 atoms): 1,057 s on 8 vCPUs (AMD EPYC).", "a search for paths with PET-MAD, and its r²SCAN+rVV10 saddles in our DFT code, 2 runs (96 atoms): 5,326 to 11,701 s each on 8 vCPUs (AMD EPYC, Intel Xeon).", "r²SCAN+rVV10 single points in our DFT code, with a search for lower electronic states and Bader charges (96 atoms): 2,336 s on 8 vCPUs (Intel Xeon).", "the phases, bands and saddle relaxed again in r²SCAN, in our DFT code, with steps from PET-MAD (96 atoms): 1,236 s on 8 vCPUs (Intel Xeon).", "r²SCAN single points in our DFT code, with a search for lower electronic states (96 atoms): 574 s on 8 vCPUs (AMD EPYC).", "the phases, bands and saddle relaxed again in PBEsol, in our DFT code, with steps from PET-MAD (96 atoms): 645 s on 8 vCPUs (AMD EPYC).", "PBEsol single points in our DFT code, with a search for lower electronic states (96 atoms): 122 s on 8 vCPUs (AMD EPYC).", "the phases, bands and saddle relaxed again in LDA, in our DFT code, with steps from PET-MAD (96 atoms): 534 s on 8 vCPUs (AMD EPYC).", "LDA single points in our DFT code, with a search for lower electronic states (96 atoms): 624 s on 8 vCPUs (Intel Xeon).", "HSE06 single points in our DFT code, with a search for lower electronic states (96 atoms): 3,295 s on 16 vCPUs (Intel Xeon).", "r²SCAN+rVV10 single points in our DFT code, with a search for lower electronic states and Berry phases (96 atoms): 975 s on 8 vCPUs (AMD EPYC).", "r²SCAN single points in our DFT code, with a search for lower electronic states and Berry phases (96 atoms): 2,859 s on 8 vCPUs (Intel Xeon).", "PBEsol single points in our DFT code, with a search for lower electronic states and Berry phases (96 atoms): 803 s on 8 vCPUs (Intel Xeon).", "LDA single points in our DFT code, with a search for lower electronic states and Berry phases (96 atoms): 163 s on 8 vCPUs (AMD EPYC)."]}